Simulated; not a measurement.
{"property": "capture of carriers at a defect's level", "host": "α-quartz SiO₂", "formula": "SiO2", "space_group": "P3_221", "defect": "Bi on a site of Si", "symbol": "Bi_Si", "level": "(+1/0)", "series": ["Capture at the levels of Bi_Si in α-quartz SiO₂", "Capture at the (+1/0) level of Bi_Si in α-quartz SiO₂, alone and with a neighbouring defect", "Capture at the (+1/0) level of defects on a site of Si in α-quartz SiO₂", "Capture at the (+1/0) level of Bi on a cation's site, in several hosts"], "method": "Every value is calculated by DFT, and not measured, in our plane-wave PAW DFT code. Each is under its method's name: the screened hybrid HSE06; DD-r²SCAN, which is r²SCAN with a share of 1/ε∞ = 0.417 of unscreened exact exchange; the middle-range hybrid HISS; or plain r²SCAN, whose gap is too narrow. The cell has 144 sites, on r²SCAN's lattice, with one mean-value k-point and smooth cutoffs centred on 510 eV (HSE06 and HISS) and 540 eV (DD-r²SCAN and r²SCAN). Each charge's start came from a search of many sites, shapes and spins in r²SCAN and HSE06. HSE06 relaxed those starts. To find two states that a downhill path joins, one charge's structure is then given the other charge and relaxed. Each method relaxed both states at those spins, and followed each along the line through the minima, with closed shells kept unpolarised. Lower electronic states were searched for at both minima's structures, and not at the other points. The points take a looser SCF tolerance than the default, which moved a test's energy by under 0.2 meV. Where the carrier leaves its orbital on the defect, the difference of the two curves is extended as a straight line. Levels have Kumagai and Oba's correction (Phys. Rev. B 89, 195205), and count from that method's own band edges. The ions beyond the cell are added, as a second vibration that a point charge displaces, to the relaxation energies, Huang–Rhys factors, light, barriers and cross-sections. Cross-sections follow Alkauskas, Yan and Van de Walle (Phys. Rev. B 90, 075202), on each method's anharmonic curves. All take HSE06's electron–phonon coupling with the bands within 26 meV of the edge, uncorrected for the cell's charge, and a point charge's Sommerfeld factor at HSE06's harmonic mean mass. That analysis is by our own code. There is no spin–orbit coupling, dispersion term, vibrational entropy or narrowing of the gap by vibrations.", "lab_check": {"result": "This kind missed most of the marks that were set before it was compared with measurements. Only its levels passed. The figures are HSE06's, mostly for Si, Ge and GaN, and no gate oxide or silicon nitride was checked.", "levels": "Passed in HSE06 and DD-r²SCAN, and missed in the other two. 55 of 57 were found, and missed by 0.13 eV on average (10% of the gap), and by up to 0.67. DD-r²SCAN's missed by 0.13, HISS's by 0.18 and r²SCAN's by 0.28. Differences within a host missed by 0.14 eV, which is 90% of their mean size, though those over 0.2 eV had the right sign in 93% of pairs. The only three in oxides (Ga₂O₃ and ZnO) were all about 0.4 eV too shallow (34 to 71% of their depth). HSE06's gaps of GaN and AlN are 8% too narrow, and the other hybrids' 5 to 16% too wide. Oxides' gaps may be further off.", "relaxation_energies": "Missed. 20 were too large by 0.17 eV on average (53% of the measured mean), as an offset and not a factor, and the other hybrids' were larger still. In GaN about 0.07 eV of that comes from how the measured ones are defined. Changes within a host were good to 28%, and those over 0.1 eV had the right sign in 96% of pairs. Ten phonon energies were 37% too low, largely as they leave out the ions beyond the cell.", "light": "Missed. All 16 energies were too low, by 0.45 eV on average (17%; DD-r²SCAN's missed by 12% and HISS's by 11%) and by up to 1.3 in ZnO, though changes over 0.2 eV within a host all had the right sign. Ten widths in GaN were within 11% on average, but their order was unreliable.", "cross_sections": "Missed badly. 30 of 44 got a value. The 16 that release under three times their relaxation energy were off by a median factor of 10, and by up to 10⁵. The other 14 were off by a median factor of about 6,000, and by up to 10¹⁰ or more, nearly all too low, as were all 7 at attractive centres.", "barriers": "Missed. The cross-sections' own had a value for only 11, which missed by 0.02 eV on average, or as much as their size. Of the 16 classical barriers on the curves, 8 were under 0.1 eV, and the rest were 0.12 to 2.3 eV. So a high barrier or a small cross-section here doesn't show that the real capture is slow."}, "known_error": "A random sample, of 69 levels of 25 defects, was repeated in HSE06 in a cell about twice as large, at one k-point. In gaps over 2 eV the levels moved by 0.3% of the gap on average, the relaxation energies by 1.5% of their mean and the barriers by 5% of theirs. In narrower gaps those were 1.3%, 7% and 27%, the last mostly in a few cases. Cross-sections typically moved under twofold, but at worst by over 10⁵ (in Ge). By the later, fuller set of those repeats, about one in nine distances between the minima, and one in seven Huang–Rhys factors, moved by 10% or more. Searching 26 crossings in all coordinates changed their barriers by about 20% of their mean, and lowered 5 by over 0.1 eV. In a small cell, VASP's HSE06 repeated 172 sums of the two relaxation energies to 0.3% of their mean in the wider gaps, and to 0.5% in the narrower. In one more it ended in another electronic state, and was 55% higher. A barrier that rests on an extended curve is rough. Searching 47 defects again, with three times the random moves, found a state that was over 0.1 eV lower at 5 of their 154 stable charges (3%), all in oxides.", "definitions": "Q is the mass-weighted distance along the straight line from the higher charge's minimum (x = 0) to the lower's (x = 1). A charge's relaxation energy is its energy at the other's structure above its own minimum. Its phonon energy is from the cell's curvature along Q about that minimum, and its Huang–Rhys factor counts the phonons in its relaxation. A barrier on the curves is the least classical energy at which the two states meet, with the carrier at its band's edge. Tunnelling or a crossing off the line can make a real activation energy far lower, and a repulsive centre's field adds to it. Marcus's is (released − λ)²/4λ, for the mean relaxation energy λ, where the two are within twofold. A capture is inverted if it releases more than the final charge's relaxation energy. Light's energies are vertical ones, between the level and that band's edge. They're given where they lie in the gap and both charges keep the carrier on the defect, and don't show that it glows. A width is at half height, for a Gaussian. It takes one vibration along the line for all those in the cell, and so is narrower than they would give wherever soft and stiff ones both take part. A cross-section is for direct capture by many phonons alone, into one final structure, and is the coefficient over √(3kT/m), with the density-of-states mass. It leaves out capture through excited or hydrogen-like states, other vibrations, Auger capture and light, so a real one can be far larger. The carrier is taken to be in its band, though many oxides trap holes by themselves. A host's atom between the sites, with an empty site beside it, has sometimes just swung aside by about 1 Å, with its bonds whole. A small v is a vacancy.", "notes_with_values_in_HSE06_unless_they_name_another_method": ["Some of these results are doubtful; see the notes after them."], "band_gap_eV": {"HSE06": 7.82, "DD-r²SCAN": 10.58, "HISS": 8.97, "r²SCAN": 6.61}, "level_above_valence_band_eV": {"HSE06": 2.16, "DD-r²SCAN": 3.78, "HISS": 2.89, "r²SCAN": 1.23}, "distance_between_the_minima_u½Å": {"HSE06": 5.06, "DD-r²SCAN": 6.01, "HISS": 5.65, "r²SCAN": 5.18}, "longest_move_of_an_atom_Å": {"HSE06": 0.53, "DD-r²SCAN": 0.64, "HISS": 0.59, "r²SCAN": 0.55}, "part_of_each_relaxation_energy_from_ions_beyond_the_cell_eV": 0.33, "states": [{"charge": 1, "net_spin_μB": 0, "structure_in_HSE06": "One Bi lies on a 4-fold site of Si, with 4 O at 1.95 to 1.96 Å.", "relaxation_energy_eV": {"HSE06": 1.35, "DD-r²SCAN": 1.7, "HISS": 1.61, "r²SCAN": 1.13}, "phonon_energy_meV": {"HSE06": 19, "DD-r²SCAN": 18, "HISS": 19, "r²SCAN": 17}, "Huang_Rhys_factor": {"HSE06": 57.0, "DD-r²SCAN": 78.0, "HISS": 72.0, "r²SCAN": 50.0}}, {"charge": 0, "net_spin_μB": 1, "structure_in_HSE06": "One Bi lies on a 4-fold site of Si, with 4 O at 2.02 to 2.11 Å.", "relaxation_energy_eV": {"HSE06": 1.24, "DD-r²SCAN": 1.45, "HISS": 1.4, "r²SCAN": 1.12}, "phonon_energy_meV": {"HSE06": 21, "DD-r²SCAN": 22, "HISS": 21, "r²SCAN": 20}, "Huang_Rhys_factor": {"HSE06": 46.0, "DD-r²SCAN": 54.0, "HISS": 53.0, "r²SCAN": 43.0}}], "electron_capture": {"reaction": "Bi_Si(+1) + e⁻ → Bi_Si(0)", "centre": "attractive", "energy_released_eV": {"HSE06": 5.67, "DD-r²SCAN": 6.8, "HISS": 6.08, "r²SCAN": 5.38}, "barrier_on_the_curves_eV": {"HSE06": "not found, as the level stops moving", "DD-r²SCAN": "not found, as the level stops moving", "HISS": "not found, as the level stops moving", "r²SCAN": "not found, as the level stops moving"}, "Marcus's_barrier_eV": {"HSE06": "over 2.5", "DD-r²SCAN": "over 2.5", "HISS": "over 2.5", "r²SCAN": "over 2.5"}, "emitted_light_eV": {"HSE06": 4.43, "DD-r²SCAN": 5.34, "HISS": 4.68, "r²SCAN": 4.25}, "its_width_at_0_K_eV": {"HSE06": 0.53, "DD-r²SCAN": 0.51, "HISS": 0.52, "r²SCAN": 0.52}, "absorbed_light_that_frees_the_carrier_eV": {"HSE06": 7.02, "DD-r²SCAN": 8.5, "HISS": 7.69, "r²SCAN": 6.51}, "no_cross_section": "The curves give none."}, "hole_capture": {"reaction": "Bi_Si(0) + h⁺ → Bi_Si(+1)", "centre": "neutral", "energy_released_eV": {"HSE06": 2.16, "DD-r²SCAN": 3.78, "HISS": 2.89, "r²SCAN": 1.23}, "barrier_on_the_curves_eV": {"r²SCAN": 0.0}, "Marcus's_barrier_eV": {"HSE06": 0.14, "DD-r²SCAN": 0.77, "HISS": 0.32, "r²SCAN": 0.0}, "emitted_light_eV": {"HSE06": 0.8, "DD-r²SCAN": 2.08, "HISS": 1.28, "r²SCAN": 0.1}, "its_width_at_0_K_eV": {"HSE06": 0.57, "DD-r²SCAN": 0.6, "HISS": 0.59}, "absorbed_light_that_frees_the_carrier_eV": {"HSE06": 3.4, "DD-r²SCAN": 5.24, "HISS": 4.3, "r²SCAN": 2.36}, "direct_multiphonon_cross_section_at_300_K_cm²": {"HSE06": 1.1e-16, "DD-r²SCAN": 4.2e-22, "HISS": 3.3e-18, "r²SCAN": 3.2e-15}, "its_range_among_the_hybrids_in_decades": 5.4, "in_HSE06": {"coupling_eV_per_u½Å": 0.0053, "coupling_taken_at": "Bi_Si(+1)", "Sommerfeld_factor_at_300_K": 1.0, "coefficient_at_300_K_cm³_per_s": 6.4e-10, "cross_section_cm²": {"150 K": 8.9e-17, "450 K": 1.5e-16}, "its_activation_energy_near_300_K_eV": 0.02}}, "agreement_between_methods": {"the_level_lies": {"in the gap's lower half": "HSE06, DD-r²SCAN, HISS and r²SCAN"}, "the_electron's_capture_is": {"inverted": "HSE06, DD-r²SCAN, HISS and r²SCAN"}, "the_hole's_capture_is": {"inverted": "HSE06, DD-r²SCAN, HISS and r²SCAN"}, "range_of_λ_among_the_hybrids_as_percent_of_its_mean": 19}, "atoms_in_HSE06": {"orbital_that_takes_the_carrier": "By Löwdin's projections at x = 0.4 and one k-point, which can make like atoms differ, it has 35% on Bi1 (mostly s), 18% on O3 (mostly p), 15% on O1 (mostly p), 12% on O2 (mostly p) and 10% on O4 (mostly p), and 1% on the half of the atoms that is furthest from the defect.", "bonds_and_near_distances_that_change_most_Å_from_+1_to_0": ["O1–O3 3.28 → 3.94", "O3–Bi1 1.956 → 2.109", "O1–Bi1 1.946 → 2.068", "O2–Bi1 1.947 → 2.021", "O4–Bi1 1.957 → 2.024", "Si2–O4 1.654 → 1.601", "Si1–O2 1.661 → 1.612"], "columns": "atom | place at x = 0, in Å from the defect's middle | move to x = 1, in Å | moments at x = 0 and 1, in μB | Bader charges likewise", "nearest_atoms": ["Bi1 | 0.00 0.00 0.00 | -0.12 0.16 0.08 | 0.00 0.22 | 2.69 2.29", "O1 | -0.61 1.73 -0.66 | 0.32 0.16 -0.39 | 0.00 0.24 | -1.31 -1.37", "O2 | 1.80 0.36 0.63 | 0.03 -0.06 -0.08 | 0.00 0.10 | -1.30 -1.42", "O3 | -1.08 -0.73 1.45 | -0.06 -0.22 0.10 | 0.00 0.29 | -1.31 -1.34", "O4 | -0.09 -1.32 -1.44 | 0.07 0.08 0.07 | 0.00 0.06 | -1.31 -1.45", "Si1 | 2.62 -0.34 1.90 | -0.01 0.00 -0.08 | 0.00 0.01 | 3.34 3.34", "Si2 | 1.03 -2.45 -1.90 | -0.03 0.07 0.05 | 0.00 0.01 | 3.34 3.34", "O5 | -0.73 2.62 -3.11 | -0.20 0.12 -0.24 | 0.00 0.01 | -1.67 -1.67"]}, "curves_in_HSE06": {"columns": "x | Q in u½Å | the cell's energy in eV above its own minimum, of Bi_Si(+1) | of Bi_Si(0). Brackets mark a point that the curve leaves out, as one charge's electrons are changing their state there or before it, and a dash one that wasn't obtained.", "points": ["-1.34 | -6.78 | 2.631 | 4.321", "-1.03 | -5.23 | 1.436 | 3.101", "-0.72 | -3.64 | 0.636 | 2.201", "-0.37 | -1.87 | 0.154 | 1.488", "0.00 | 0.00 | 0.000 | 0.907", "0.20 | 1.01 | 0.041 | 0.634", "0.40 | 2.02 | 0.163 | 0.390", "0.60 | 3.03 | 0.365 | 0.188", "0.80 | 4.05 | 0.650 | 0.051", "1.00 | 5.06 | 1.019 | 0.000", "1.34 | 6.77 | 1.844 | 0.166", "1.64 | 8.28 | 2.765 | 0.615", "1.95 | 9.85 | 3.911 | 1.403", "2.28 | 11.52 | (5.339) | 2.594"]}, "host_crystal": {"primitive_cell_Å": ["4.9192 0.0000 0.0000", "-2.4596 4.2602 0.0000", "0.0000 0.0000 5.4160"], "supercell_matrix": [[-2, 1, 0], [-2, -3, 0], [2, 1, 2]], "nearest_image_Å": 13, "means_over_directions_in_r²SCAN": {"optical_permittivity": 2.4, "static_permittivity": 4.5, "mean_longitudinal_optical_phonon_meV": 124}, "masses_of_one_band_and_valley_in_HSE06": {"electron": {"density_of_states": 0.49, "harmonic_mean": 0.49}, "hole": {"density_of_states": 4.2, "harmonic_mean": 3.0}}}, "notes_on_the_results": {"notes_with_values_in_HSE06_unless_they_name_another_method": ["In HSE06, DD-r²SCAN, HISS and r²SCAN the level stops moving along the line before it reaches the conduction band. An excited state, which an extended curve may follow, or other motions could still take it there, so this doesn't show that electrons are captured slowly.", "In DD-r²SCAN an atom moves by over 0.6 Å, so one straight vibration describes the change only roughly.", "A level that involves a strongly relaxed state can depend on the cell. "]}, "run_times": ["HSE06 relaxation and search for lower electronic states in our DFT code, 3 runs (144 atoms): 15 to 18 s each on one H200.", "HSE06 in our DFT code: both charges' relaxations, the points of both curves, and the searches for lower electronic states (144 atoms): 132 s on one H200.", "HSE06 relaxation of the perfect supercell, and band edges in the primitive cell, in our DFT code (144 atoms): 15 s on one H200.", "HSE06 electron–phonon couplings with the band edges in our DFT code (144 atoms): 99 s on one H200.", "DD-r²SCAN in our DFT code: both charges' relaxations, the points of both curves, and the searches for lower electronic states (144 atoms): 191 s on one H200.", "DD-r²SCAN relaxation of the perfect supercell, and band edges in the primitive cell, in our DFT code (144 atoms): 14 s on one H200.", "HISS in our DFT code: both charges' relaxations, the points of both curves, and the searches for lower electronic states (144 atoms): 160 s on one H200.", "HISS relaxation of the perfect supercell, and band edges in the primitive cell, in our DFT code (144 atoms): 24 s on one H200.", "r²SCAN in our DFT code: both charges' relaxations, the points of both curves, and the searches for lower electronic states (144 atoms): 408 s on 32 vCPUs (AMD EPYC).", "r²SCAN relaxation of the perfect supercell, and band edges in the primitive cell, in our DFT code (144 atoms): 10 s on 32 vCPUs (AMD EPYC)."]}